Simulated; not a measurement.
{"formula": "ErCu3O2(SeO3)2Cl", "space_group": "Pmmn", "property": "refractive index and optical absorption", "method": {"name": "r²SCAN by independent particles, moved to HSE06's gap, without excitons, local fields, phonons or spin–orbit coupling", "program": "our DFT code", "known_error": "We have no test on magnets or with 4f electrons held in the core, and in our tests on 54 other crystals with direct gaps over 1.2 eV, it missed the refractive index measured below the gap by 3% on average."}, "notes": ["The onsets share the error of HSE06's gap. In our tests on nine magnetic oxides of copper, HSE06's gap was always wider than the measured one, by 1.4 eV on average.", "The remaining notes are on the crystal's structure and ground state.", "Er is calculated as trivalent, with its 4f electrons held in the core, so their moment and levels are left out. Its PAW file is pslibrary's, regenerated with an added f projector that was set by agreement with VASP.", "r²SCAN can choose the wrong magnetic order, or give one to a crystal that really has none."], "caution": "Some of these results are doubtful; see the notes after them.", "values": {"refractive_index_at_long_wavelengths": 1.94, "electronic_permittivity": 3.78, "refractive_index_at_589_nm": 1.99, "refractive_index_at_589_nm_by_polarisation": {"along a": 2.02, "along b": 2.01, "along c": 1.95}, "birefringence_at_long_wavelengths": 0.067, "birefringence_at_589_nm": 0.078, "abbe_number": 25, "onset_of_direct_absorption_at_1_per_μm_eV": 3.76, "onset_above_band_gap_eV": 0.42, "onset_of_direct_absorption_at_10_per_μm_eV": 3.9, "direct_absorption_at_589_nm_per_μm": 0, "efficiency_of_an_ideal_solar_cell_0.5_μm_thick_by_direct_absorption_percent": 0.5}, "structure": {"origin_choice": 2, "cell": {"a": 6.266, "b": 9.402, "c": 6.958}, "sites": [["Er", "2a", 0.25, 0.25, 0.2641], ["Cu", "2a", 0.25, 0.25, 0.7942], ["Cu", "4c", 0, 0, 0], ["Se", "4e", 0.25, 0.5616, 0.5892], ["Cl", "2b", 0.25, 0.75, 0.1436], ["O", "4e", 0.25, 0.1121, 0.9969], ["O", "4e", 0.25, 0.1195, 0.5734], ["O", "8g", 0.0375, 0.5893, 0.7387]], "relaxed_in": "r²SCAN", "starting_structure": "a measured one from the Crystallography Open Database"}, "ground_state": {"method": "r²SCAN", "program": "our DFT code", "energy_above_hull_meV_per_atom": 0, "magnetic_order_without_4f_moments": "ferromagnetic", "kind_of_order_is_decided_in_this_method": false}, "notes_on_the_results": {"notes": ["Every transition is moved up by 2.28 eV, which makes the least direct gap 3.53 eV, as in HSE06. The band gap in HSE06 is 3.35 eV, and without a phonon or the flip of a spin nothing is absorbed between the two.", "The transition across r²SCAN's least direct gap, at Γ, is forbidden or nearly so: its Kane energy 2|p|²/m is under 0.01 eV. The first transition at that point whose mean Kane energy is 1 eV or more lies 2.47 eV higher.", "Some polarisation reaches 1 per μm at 3.64 eV, and at 3.81 eV all of them do, a spread of 0.17 eV. By axis, it is first reached at 3.81 eV along a, 3.64 eV along b and 3.75 eV along c.", "Up to 11 eV, the mean ε₂, smoothed by 0.1 eV, has peaks of 2.8 at 4.9 eV and 2.6 at 6.9 eV.", "The shift exceeds the gap that it corrects, so the strength of the absorption near the edge is uncertain. Where that absorption is strong, the index is uncertain too, even at long wavelengths. In a magnet one shift for all transitions is crude, and those within an ion's own shell, which colour many such crystals, are missing. The 4f electrons of Er are held in the core, so every transition from or to them is missing, and the real crystal can absorb light below these onsets.", "The remaining notes are on the crystal's structure and ground state.", "The magnetic order is undecided, since the lowest states are too close to rank with confidence.", "The gap depends on the order: in r²SCAN and on the same k-points, another state, with opposed spins and no net moment, has a gap that is 0.11 eV wider.", "Without a U, the gap in r²SCAN of a compound with moments on an open d shell can be several times too narrow."]}, "run_times": {"this_property": ["Our DFT code, HSE06 single point with band energies (30 atoms, 24 k-points, bands at 7 k-points, spin-polarised): 12 min on 16 vCPUs (AMD EPYC).", "Our DFT code, r²SCAN single point with independent-particle optics (30 atoms, 96 k-points, 48-point k-mesh for the optics, 257 bands, k·p interpolation between the k-points, spin-polarised): 1.7 min on 16 vCPUs (AMD EPYC).", "Our DFT code, r²SCAN single point with independent-particle optics (30 atoms, 96 k-points, 1 k-point for the optics, 49 empty bands, spin-polarised): 75 s on 16 vCPUs (AMD EPYC).", "Together these used 4.0 vCPU-hours."]}}